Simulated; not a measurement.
{"formula": "C6H8BaN6O8", "space_group": "P-1", "property": "relaxed structure and formation energy", "method": {"name": "r²SCAN+rVV10", "program": "dft", "known_error": "On molecular and organic crystals with hydrogen in our tests, none with a Hubbard U, it put 14 formation energies 0.1 eV per atom below their measured enthalpies, and made volumes 5% too small, on average. Its competing phases and elements may have used any of our builds. Put on one zero, their energies agreed within 0.13 meV per atom in nine of ten, but about one magnetic run in fifty ended in another state."}, "notes": ["The hull is built from a list of measured and predicted phases of these elements, in the same method. Most of those were relaxed by a learned potential and then loosely by DFT, which in a few left the potential's cell as it was.", "The formation energy leaves out zero-point energy, which matters with so much hydrogen, and in our tests those of compounds rich in N–H bonds lay 0.06 to 0.19 eV per atom below their measured enthalpies.", "The groups are judged by their atoms' distances, and leave out bonds to metals.", "A label such as C1 counts that element's sites, in the structure's order.", "The formation energy is relative to bcc Ba, graphite, O₂ molecules, N₂ molecules and H₂ molecules.", "Our list of phases has no other structure of this formula, so none was compared.", "The gap in r²SCAN+rVV10 is typically 20 to 30% too narrow, by our tests."], "structure": {"cell": {"a": 7.079, "b": 8.578, "c": 9.364, "alpha": 84.45, "beta": 81.58, "gamma": 80.26}, "sites": [["Ba", "2i", 0.1151, 0.2337, 0.5013], ["C", "2i", 0.0578, 0.6924, 0.8119], ["C", "2i", 0.1913, 0.0777, 0.8297], ["C", "2i", 0.2487, 0.517, 0.9714], ["C", "2i", 0.2812, 0.4865, 0.7147], ["C", "2i", 0.3633, 0.887, 0.9901], ["C", "2i", 0.4218, 0.8796, 0.7287], ["O", "2i", 0.0659, 0.1982, 0.8173], ["O", "2i", 0.0712, 0.1896, 0.2007], ["O", "2i", 0.1894, 0.5419, 0.3757], ["O", "2i", 0.2338, 0.9081, 0.4155], ["O", "2i", 0.2942, 0.472, 0.0933], ["O", "2i", 0.3646, 0.4049, 0.6149], ["O", "2i", 0.3959, 0.8334, 0.1131], ["O", "2i", 0.489, 0.1938, 0.375], ["N", "2i", 0.1103, 0.6439, 0.9484], ["N", "2i", 0.1442, 0.6136, 0.6974], ["N", "2i", 0.2265, 0.0153, 0.9671], ["N", "2i", 0.2883, 0.0086, 0.7128], ["N", "2i", 0.3328, 0.4424, 0.8521], ["N", "2i", 0.4612, 0.8232, 0.8676], ["H", "2i", 0.0424, 0.7055, 0.0374], ["H", "2i", 0.1599, 0.0759, 0.0566], ["H", "2i", 0.2275, 0.5384, 0.2715], ["H", "2i", 0.2822, 0.8857, 0.3156], ["H", "2i", 0.3067, 0.5342, 0.4203], ["H", "2i", 0.3388, 0.8632, 0.4716], ["H", "2i", 0.4371, 0.3443, 0.8637], ["H", "2i", 0.4393, 0.2782, 0.1217]], "relaxed_in": "r²SCAN+rVV10", "before_relaxation": {"source": "a calculated one from the Materials Project", "space_group": "P-1", "cell": {"a": 7.444, "b": 9.087, "c": 9.521, "alpha": 84.91, "beta": 82.32, "gamma": 76.6}, "sites": [["Ba", "2i", 0.1226, 0.2317, 0.4992], ["C", "2i", 0.0613, 0.6924, 0.8144], ["C", "2i", 0.189, 0.0797, 0.8265], ["C", "2i", 0.25, 0.5139, 0.9703], ["C", "2i", 0.2771, 0.4866, 0.7158], ["C", "2i", 0.3617, 0.8912, 0.9837], ["C", "2i", 0.4195, 0.8849, 0.7255], ["O", "2i", 0.064, 0.1992, 0.8141], ["O", "2i", 0.0659, 0.1895, 0.1973], ["O", "2i", 0.1767, 0.5409, 0.381], ["O", "2i", 0.2058, 0.9098, 0.4128], ["O", "2i", 0.295, 0.4678, 0.0912], ["O", "2i", 0.3541, 0.4061, 0.6148], ["O", "2i", 0.3947, 0.8384, 0.1054], ["O", "2i", 0.488, 0.1846, 0.378], ["N", "2i", 0.1147, 0.6416, 0.9485], ["N", "2i", 0.1444, 0.6151, 0.7004], ["N", "2i", 0.2262, 0.0186, 0.9615], ["N", "2i", 0.2848, 0.0115, 0.711], ["N", "2i", 0.3304, 0.4404, 0.8512], ["N", "2i", 0.4567, 0.8277, 0.8626], ["H", "2i", 0.05, 0.7011, 0.0376], ["H", "2i", 0.1596, 0.0765, 0.0508], ["H", "2i", 0.2221, 0.5375, 0.2792], ["H", "2i", 0.2532, 0.901, 0.3118], ["H", "2i", 0.285, 0.5213, 0.4348], ["H", "2i", 0.3115, 0.8558, 0.4628], ["H", "2i", 0.4321, 0.342, 0.8636], ["H", "2i", 0.4441, 0.2722, 0.1259]]}}, "values": {"formation_energy_eV_per_atom": -0.975, "energy_above_hull_meV_per_atom": 9, "cohesive_energy_eV_per_atom": 5.07, "band_gap_eV": 5.02, "gap_is_direct": false, "least_direct_gap_eV": 5.04, "density_g_per_cm3": 2.58, "volume_Å3_per_atom": 9.53, "magnetic_order": "none", "covalent_groups_of_non_metals_per_formula_unit": {"C3H2N3O3": 2, "H2O": 2}, "dimensions_of_bonding": 2, "is_polar": false, "nearest_neighbours_Å": {"O–H": 0.97, "N–H": 1.03, "C–O": 1.24, "C–N": 1.34, "Ba–O": 2.72}, "neighbours": {"Ba": "8 O at 2.72 to 2.94 Å and 2 N at 2.87 and 2.88 Å", "C1, C2, C3, C4, C5 and C6": "1 O at 1.24 to 1.25 Å and 2 N at 1.34 to 1.39 Å", "O1, O2, O6 and O8": "1 C at 1.24 to 1.25 Å and 1 Ba at 2.72 to 2.94 Å", "O3 and O4": "2 H at 0.97 to 0.98 Å (106 to 108° apart) and 2 Ba at 2.82 to 2.93 Å (Ba–O–Ba 103 to 107°)", "O5 and O7": "1 C at 1.24 Å", "N1, N3, N5 and N6": "1 H at 1.03 to 1.04 Å and 2 C at 1.35 to 1.39 Å (C–N–C 122 to 124°)", "N2 and N4": "2 C at 1.34 to 1.35 Å (120° apart) and 1 Ba at 2.87 to 2.88 Å", "H1 and H2": "1 N at 1.04 Å, facing 1 O at 1.68 to 1.72 Å (N–H···O 173 to 179°)", "H3 and H6": "1 O at 0.98 Å, facing 1 O at 1.79 to 1.99 Å (O–H···O 163 to 165°)", "H4 and H5": "1 O at 0.97 Å, facing 1 O at 2.01 to 2.10 Å (O–H···O 126 to 177°)", "H7 and H8": "1 N at 1.03 Å, facing 1 O at 1.78 to 1.82 Å (N–H···O 172 to 176°)"}, "lowest_mixture_of_other_formulas": [{"formula": "NH4HCO3", "space_group": "Pccn", "share_of_atoms": 0.517, "formation_energy_eV_per_atom": -0.965, "structure_is_from": "the Materials Project"}, {"formula": "BaCO3", "space_group": "Pnma", "share_of_atoms": 0.172, "formation_energy_eV_per_atom": -2.494, "structure_is_from": "the Materials Project"}, {"formula": "N2", "space_group": "P4_2/mnm", "share_of_atoms": 0.138, "formation_energy_eV_per_atom": -0.047, "structure_is_from": "the Materials Project"}, {"formula": "C", "share_of_atoms": 0.103}, {"formula": "C3H3O3N3", "space_group": "C2/c", "share_of_atoms": 0.069, "formation_energy_eV_per_atom": -0.711, "structure_is_from": "the Materials Project"}], "energy_above_that_mixture_meV_per_atom": 9}, "notes_on_the_results": {"notes": ["DFT reaches this structure both by itself and after a learned potential has taken the relaxation's first steps. No distortion of lower symmetry was looked for, except any that an order of spins or orbitals brings, so the crystal may be unstable against one.", "Through its 8 O and 2 N, Ba shares edges with 2 Ba and 2 C, and corners with 4 C. Through their 1 O and 2 N, C1 and C2 each share an edge with 1 Ba, and corners with 2 C (C–N–C 120 to 123°). Through their 1 O and 2 N, C3 and C5 each share corners with 2 C (C–N–C 122 to 124°). Through their 1 O and 2 N, C4 and C6 each share corners with 2 Ba and 2 C (C–N–C 120 to 124°).", "The strongest bonds, judged by their lengths, form layers, and the shortest contact between those is O–H at 1.68 Å. Between atoms other than H it is O–N at 2.72 Å.", "The relaxed crystal is itself among the listed phases, one from the Materials Project, and the Materials Project or the COD lists a sample in its space group.", "No moments survive from a start with parallel spins.", "The band gap is indirect, from the zone-boundary point k = (0.5, 0.5, 0) to a point near k = (−0.06, 0.33, 0.28). The least direct gap lies at a point near k = (−0.13, 0.29, 0.08). Here k is in the reciprocal axes of the conventional cell."]}, "run_times": {"relaxation_and_ground_state": ["The learned potential PET-MAD, first guess at the structure, which DFT may not use (58 atoms): 32 s on 4 vCPUs (AMD EPYC).", "r²SCAN+rVV10 single point, 2 runs (58 atoms, spin-polarised): 18 s (3×3×3 k-mesh) and 24 s (24 k-points) on 16 vCPUs (AMD EPYC).", "r²SCAN+rVV10 relaxation, 4 runs (58 atoms): from 13 s (12 k-points, 8 steps) to 44 s (24 k-points, 11 steps) on 16 vCPUs (AMD EPYC), summing to 1.8 min.", "r²SCAN+rVV10 single point with band energies, 3 runs (58 atoms, 24 k-points): from 17 s (bands at 15 k-points) to 34 s (bands at 37 k-points) on 16 vCPUs (AMD EPYC), summing to 78 s.", "Together these used 62 vCPU-minutes."]}}